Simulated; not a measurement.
{"formula": "LaRhP", "space_group": "I4_1md", "property": "orbital make-up of the electronic states", "method": {"name": "r²SCAN, with Löwdin's projections of the states", "program": "our DFT code", "known_error": "In our tests on 61 crystals, our DFT code and VASP agreed within 0.05 eV on a centre and 1 point on a share nine times in ten, but another choice of orbitals often changes a share by 10 to 60% of itself, and typically moves a centre by 0.1 eV, or by 0.3 for an early metal's d and 0.7 for a metal's p."}, "notes": ["Our DFT code projects the states on free atoms' orbitals, made orthogonal by Löwdin's method, and our own script averages over energy, so counts and shares are approximate.", "A shell's centre is the mean energy of the middle 80% of its filled states, over all its element's atoms, and its marks are the means around their 10% and 90% points. Its count includes its share of the bonds, so a formally empty shell has one too.", "Energies are from the Fermi level, and states are counted down to −12 eV, or −17 for La 5d and P 3p. A shell may have gaps between its marks, so its centre is a mean and needn't be a level. Weight in a distant band can pull a mark far out, and the centre too.", "Densities of states are of both spins, and are converged to about 5%, except beside narrow peaks and in dips. Those at the Fermi level are averaged over about 0.1 eV, so beside a steep edge they take in its tail.", "The rest of the states lies in shells that aren't named, such as most elements' outer s, or in no orbital, as between the atoms. Most metals' empty p shells aren't projected on, so their neighbours' counts and shares take in part of that weight.", "The d shell of La is wide enough to take in part of the neighbours' states, so its weight in the filled states and at the Fermi level can be too high.", "The f shell of La is empty in the free atom, so its count is mixed in from other states, and its weight in the filled states and at the Fermi level depends much on the projection."], "caution": "The crystal's structure or ground state is in some doubt; see the notes after the results.", "values": {"filled_shells": {"La 5d": {"electrons_per_atom": 2.0, "centre_eV": null, "lower_mark_eV": null, "upper_mark_eV": -0.5}, "La 4f": {"electrons_per_atom": 0.2, "centre_eV": -1.81, "lower_mark_eV": -4.8, "upper_mark_eV": -0.3}, "Rh 4d": {"electrons_per_atom": 8.4, "centre_eV": -2.5, "lower_mark_eV": -4.6, "upper_mark_eV": -0.9}, "P 3p": {"electrons_per_atom": 3.7, "centre_eV": -3.51, "lower_mark_eV": -5.1, "upper_mark_eV": -0.7}}, "states_at_the_fermi_level_per_eV_per_atom": 0.49, "mean_states_per_eV_per_atom_in_ranges_from_the_fermi_level": {"−1.5 to 0 eV": 0.74, "−0.3 to 0 eV": 0.64, "0 to 0.3 eV": 0.44, "0 to 1.5 eV": 0.53}, "shares_at_the_fermi_level_percent": {"Rh 4d": 36, "La 5d": 26, "P 3p": 26, "La 4f": 5, "the rest": 8}, "states_at_the_fermi_level_per_eV_per_atom_of_its_element": {"La 5d": 0.38, "La 4f": 0.067, "Rh 4d": 0.53, "P 3p": 0.38}}, "structure": {"cell": {"a": 4.139, "c": 14.391}, "sites": [["La", "4a", 0, 0, 0], ["Rh", "4a", 0, 0, 0.4124], ["P", "4a", 0, 0, 0.5792]], "relaxed_in": "r²SCAN", "starting_structure": "a calculated one from the Materials Project"}, "ground_state": {"method": "r²SCAN", "program": "our DFT code", "energy_above_hull_meV_per_atom": 0, "magnetic_order": "none"}, "notes_on_the_results": {"notes": ["Part of La 5d lies far down, among the s bands, which pull its lower mark down to −8.1 eV, and can pull its centre too, which comes out at −2.75 eV, so neither is given as a value.", "Within 1.5 eV of the Fermi level the density of states, per eV and atom and averaged over about 0.1 eV, is highest (1.17) at the lower end of that range. Within 1.5 eV of the Fermi level it is lowest (0.39) at +0.85 eV.", "The remaining notes are on the crystal's structure and ground state.", "Learned potentials relaxed some other structures of this formula and put them higher, and DFT didn't calculate them, so one may still be lower."]}, "run_times": {"this_property": ["Our DFT code, r²SCAN single point with density of states (6 atoms, 9×9×9 k-mesh, 17×17×17 k-mesh for the density of states): 16 s on 16 vCPUs (AMD EPYC)."]}}